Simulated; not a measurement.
{"formula": "Ca3Au4Zn4", "space_group": "Immm", "property": "Mössbauer parameters", "of": {"nucleus": "197Au"}, "method": {"name": "r²SCAN", "program": "dft", "known_error": "Those of linear gold(I) were 11 to 38% too small, and those of square-planar gold(III) up to 1.9 mm/s off, most of all where the measured one is near zero."}, "notes": ["Spin–orbit coupling is left out, which can move the gradients at and beside Au. In our tests it moved some heavy elements' by next to nothing, and Bi's in Bi₂Se₃ by over half.", "Where the asymmetry is near 1, the signs and Vzz's axis say little.", "The line was fitted to shifts from −1.47 to +2.45 mm/s, so one outside that range may be further off."], "values": {"sites": {"Au1": {"isomer_shift_mm_per_s": null, "quadrupole_splitting_mm_per_s": 2.73, "Vzz_1e21_V_per_m2": 25.6, "asymmetry": 0.13, "Vzz_axis": "along a"}, "Au2": {"isomer_shift_mm_per_s": null, "quadrupole_splitting_mm_per_s": 1.51, "Vzz_1e21_V_per_m2": 12.7, "asymmetry": 0.87, "Vzz_axis": "along a"}}}, "structure": {"cell": {"a": 3.888, "b": 4.388, "c": 27.241}, "sites": [["Ca", "2a", 0, 0, 0], ["Ca", "4j", 0.5, 0, 0.3539], ["Au", "4i", 0, 0, 0.449], ["Au", "4j", 0.5, 0, 0.1907], ["Zn", "4i", 0, 0, 0.2542], ["Zn", "4j", 0.5, 0, 0.0972]], "relaxed_in": "r²SCAN", "starting_structure": "a calculated one from the Alexandria database"}, "ground_state": {"method": "r²SCAN", "program": "dft", "energy_above_hull_meV_per_atom": 25, "magnetic_order": "none"}, "notes_on_the_results": {"notes": ["The parameters are for atoms at rest. Velocities are for the γ ray of 77.3 keV. The splitting has the sign of eQVzz, for the ground level's tabulated quadrupole moment Q of +547 mb (Stone, IAEA, INDC(NDS)-0833, 2021). A site's number counts its element's sites in the structure's order.", "At Au1 the isomer shift comes out as +5.42 mm/s.", "At Au2 the isomer shift comes out as +5.57 mm/s.", "By Löwdin's projections in the DFT code, Au1's d orbitals hold 9.75 electrons, and dxy + dx²−y² − (dxz + dyz)/2 − dz² is −0.03, with z along the axis of Vzz; Au2's d orbitals hold 9.75 electrons, and dxy + dx²−y² − (dxz + dyz)/2 − dz² is −0.01, with z along the axis of Vzz. These counts move charge from anions to cations, so they compare only between sites with like neighbours, and to about 0.03 electron. A positive imbalance makes Vzz more positive, but uneven p orbitals, which aren't counted, often outweigh it.", "The isomer shift is against a source in Pt, from the density at the nucleus by a straight line that is fitted to the measured shifts of 12 sites. It misses those by nearly a fifth of their range, so the shift isn't given as a value.", "The remaining notes are on the crystal's structure and ground state.", "The crystal lies 25 meV per atom above another structure of this formula, one built by analogy with a form of Ca₃Au₄Cd₄, in space group Immm too but with its atoms arranged differently."]}, "run_times": {"this_property": ["r²SCAN single point with electric field gradients (11 atoms, 960 k-points): 95 s on 4 vCPUs (Intel Xeon).", "r²SCAN single point with electric field gradients on a coarser k-mesh as a check (11 atoms, 392 k-points): 46 s on 4 vCPUs (Intel Xeon).", "r²SCAN single point (11 atoms, 392 k-points): 60 s on 4 vCPUs (AMD EPYC).", "Together these used 13 vCPU-minutes."]}}